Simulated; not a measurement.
{"property": "binding energies and charge levels of a defect pair", "host": "rutile SnO₂", "formula": "SnO2", "space_group": "P4_2/mnm", "defect": "In on a site of Sn next to N on a site of O", "symbol": "In_Sn–N_O", "method": "The defects' values and the gaps are calculated by DFT, and not measured. The main ones are the hybrid HSE06's, with PBE0's and r²SCAN's beside them where those were obtained. The program is the DFT code, a plane-wave PAW code, at 420 eV, with one mean-value k-point in each supercell. In every functional the cell is held at r²SCAN's lattice, and the host's sites and the distances between them are r²SCAN's. At each charge r²SCAN relaxed many starts in the small cell (sites, bonds made or broken, spins and random moves), and the best of those in the main cell. HSE06 then relaxed the best few at the charges that might be stable, with further starts where a carrier might settle on one atom. PBE0, whose gap is wider, relaxed HSE06's lowest states again. Charged cells have Kumagai and Oba's correction (Phys. Rev. B 89, 195205), by our own code, with the static permittivity. Band edges are the perfect crystal's in the same functional, a hybrid's from a coarse mesh plus r²SCAN's change to a fine one, and they aren't shifted to the measured gap. As a check of the size, r²SCAN's lowest structures were relaxed again in the large cell. There is no spin–orbit coupling, dispersion term or vibrational energy. Each run's spin is collinear and fixed. Open shells with no net spin were tried only on dangling bonds in a covalent crystal, or where some moments had turned over by themselves. Holes on separate anions were mostly tried only with parallel spins, so their net spin is undecided.", "known_error": "Against 60 measured levels of pairs, most of them in Si and none a deep one in an oxide, this method's HSE06 missed by 0.09 eV on average and by at most 0.42, so close levels or spins may be in the wrong order, and 14 of the 60 came out metastable or at or beyond a band's edge. Against 18 measured binding energies HSE06 missed by 0.21 eV on average and by at most 0.74, nearly always binding too strongly. Other functionals' values weren't checked against measurements. Levels in wide-gap oxides and nitrides are probably less sure, since they move with the share of exact exchange. The large cell moved about 95% of r²SCAN's levels and bindings by 0.09 eV or less, though it tends to move a layered host's further. Searching 61 defects again, with three times the random moves, found a lower state in HSE06 for 5 of them, by 0.2 to 0.5 eV, and at 7 of 183 stable charges.", "definitions": "The two parts are nearest neighbours of their kinds of site, and an interstitial lies beside its partner or on an atom beside it. A binding energy is the separate parts' energy less the pair's, so it's positive where they attract. At a fixed charge the parts share it in the cheapest way that their counted states allow, which may leave a hole (h⁺) or an electron (e⁻) to the crystal. At a given Fermi level each has its own stable charge, and electrons come and go at that level. A neutral defect is the lowest of its neutral state and its charged ones with their carriers given to the crystal, at the band's edge or self-trapped. Each charge has the lowest sites, shape and spin that were found for it, so a level may join states on unlike sites. Levels are thermodynamic. Stable charges, structures and unlabelled values are HSE06's. A level at or just beyond an edge is of a localised state, and may lie inside the real gap, above all where HSE06's is too narrow. Another functional's values are for the same charges, from its own valence band, and may lie outside its own gap. They're left out where no such state was obtained in it, or its lowest isn't counted. A state isn't counted if a carrier has over 30% of its weight spread on the far half of the atoms, so shallow, hydrogen-like levels are missing, and such a donor or acceptor shows as charged across the gap. Nor is one in which the host breaks down at an extreme charge, by joining its anions with more holes than the parts bring or by further atoms leaving their sites, though most that have a milder charge's shape do count, as do most pairs with v_O at +2. Such states weren't searched in full. A state's energy is its cell's less the perfect cell's, with its electrons exchanged at the valence band's top and no reservoir for its atoms. Its nearest atoms are in Å from its middle. An atom's moment is the spin in its share of the cell, which can be a neighbour's dangling bond's. A small v is a vacancy.", "notes_with_values_in_HSE06_unless_they_name_another_method": ["Some of these results are doubtful; see the notes after them."], "band_gap_eV": {"HSE06": 2.84, "PBE0": 3.55, "r2SCAN": 1.77}, "binding_energies": {"at_fixed_charge": [{"reaction": "In_Sn(0) + N_O(+4) → In_Sn–N_O(+4)", "doubt": "Undecided, since in HSE06 it would move by -1.0 eV with the rearranged states that aren't counted.", "binding_eV": {"HSE06": 3.32, "PBE0": 3.32}}, {"reaction": "In_Sn(-1) + N_O(+4) → In_Sn–N_O(+3)", "doubt": "Undecided, since in HSE06 it would move by -0.7 eV with the rearranged states that aren't counted.", "binding_eV": {"HSE06": 2.68, "PBE0": 2.68, "r2SCAN": 2.69, "r2SCAN_in_the_large_cell": 2.75}}, {"reaction": "In_Sn(-1) + N_O(0) → In_Sn–N_O(-1)", "binding_eV": {"HSE06": -0.1, "PBE0": -0.1, "r2SCAN": -0.1, "r2SCAN_in_the_large_cell": -0.1}}], "by_fermi_level_in_HSE06": [{"fermi_level": "the valence band's top", "reaction": "In_Sn(+1) + N_O(+5) + 2 e⁻ → In_Sn–N_O(+4)", "doubt": "Undecided, since in HSE06 it would move by -1.2 eV with the rearranged states that aren't counted.", "binding_eV": {"HSE06": 2.74}}, {"fermi_level": "mid-gap", "reaction": "In_Sn(-1) + N_O(0) → In_Sn–N_O(+3) + 4 e⁻", "binding_eV": {"HSE06": 0.1}}, {"fermi_level": "the conduction band's bottom", "reaction": "In_Sn(-1) + N_O(-1) → In_Sn–N_O(-1) + e⁻", "binding_eV": {"HSE06": -0.46}}], "between_neutral_defects_in_HSE06": {"binding_eV": {"HSE06": 0.63}, "with_their_carriers_in_the_crystal": []}}, "stable_charges_in_HSE06": [4, 3, -1], "charge_transition_levels": [{"transition": "(+4/+3)", "above_valence_band_eV": {"HSE06": 1.18, "PBE0": 1.56, "r2SCAN": 0.26, "r2SCAN_in_the_large_cell": 0.22}, "below_conduction_band_in_HSE06_eV": 1.66}, {"transition": "(+3/-1)", "above_valence_band_eV": {"HSE06": 1.47, "PBE0": 1.85, "r2SCAN": 0.49, "r2SCAN_in_the_large_cell": 0.49}, "below_conduction_band_in_HSE06_eV": 1.37}], "levels_of_metastable_charges_between": [{"transition": "(+3/+2)", "above_valence_band_eV": {"HSE06": 1.83, "r2SCAN": 0.74}, "below_conduction_band_in_HSE06_eV": 1.02}, {"transition": "(+2/+1)", "above_valence_band_eV": {"HSE06": 1.26, "r2SCAN": 0.4}, "below_conduction_band_in_HSE06_eV": 1.58}, {"transition": "(+1/0)", "above_valence_band_eV": {"HSE06": 1.54, "r2SCAN": 0.35}, "below_conduction_band_in_HSE06_eV": 1.3}, {"transition": "(0/-1)", "above_valence_band_eV": {"HSE06": 1.26, "r2SCAN": 0.47}, "below_conduction_band_in_HSE06_eV": 1.58}], "levels_at_or_just_beyond_an_edge_in_HSE06": [{"transition": "(-1/-2)", "above_valence_band_eV": {"HSE06": 3.15, "PBE0": 3.55, "r2SCAN": 2.3, "r2SCAN_in_the_large_cell": 2.27}, "below_conduction_band_in_HSE06_eV": -0.31, "below_conduction_band_in_PBE0_eV": 0.01}], "parts_alone": {"In_Sn": {"stable_charges_in_HSE06": [1, 0, -1], "charge_transition_levels": [{"transition": "(+1/0)", "above_valence_band_eV": {"HSE06": 0.27, "PBE0": 0.66}, "below_conduction_band_in_HSE06_eV": 2.57}, {"transition": "(0/-1)", "above_valence_band_eV": {"HSE06": 0.53, "PBE0": 0.92}, "below_conduction_band_in_HSE06_eV": 2.31}]}, "N_O": {"stable_charges_in_HSE06": [5, 4, 0, -1], "charge_transition_levels": [{"transition": "(+5/+4)", "above_valence_band_eV": {"HSE06": 0.32, "PBE0": 0.7, "r2SCAN": -0.57, "r2SCAN_in_the_large_cell": -0.71}, "below_conduction_band_in_HSE06_eV": 2.53}, {"transition": "(+4/0)", "above_valence_band_eV": {"HSE06": 0.78, "PBE0": 1.16, "r2SCAN": -0.21, "r2SCAN_in_the_large_cell": -0.22}, "below_conduction_band_in_HSE06_eV": 2.07}, {"transition": "(0/-1)", "above_valence_band_eV": {"HSE06": 2.48, "PBE0": 2.88, "r2SCAN": 1.65, "r2SCAN_in_the_large_cell": 1.64}, "below_conduction_band_in_HSE06_eV": 0.36}], "levels_of_metastable_charges_between": [{"transition": "(+4/+3)", "above_valence_band_eV": {"HSE06": 1.03, "PBE0": 1.41, "r2SCAN": -0.06, "r2SCAN_in_the_large_cell": -0.11}, "below_conduction_band_in_HSE06_eV": 1.81}, {"transition": "(+3/+2)", "above_valence_band_eV": {"HSE06": 0.74, "PBE0": 1.13, "r2SCAN": -0.14, "r2SCAN_in_the_large_cell": -0.16}, "below_conduction_band_in_HSE06_eV": 2.1}, {"transition": "(+2/+1)", "above_valence_band_eV": {"HSE06": 1.02, "PBE0": 1.4, "r2SCAN": -0.22}, "below_conduction_band_in_HSE06_eV": 1.82}, {"transition": "(+1/0)", "above_valence_band_eV": {"HSE06": 0.32, "PBE0": 0.7, "r2SCAN": -0.42}, "below_conduction_band_in_HSE06_eV": 2.53}]}}, "states": [{"method": "HSE06", "charge": 6, "stable_for_fermi_levels_eV": null, "net_spin_μB": 0, "structure": "One In lies between the sites, with 5 O at 2.05 to 2.28 Å. One N lies between the sites, with 3 O at 1.24 Å. A 6-fold site of Sn is empty, 1.92 Å from the In and 1.15 Å from the N. A 3-fold site of O is empty, 1.55 Å from the In and 2.94 Å from the N. The two empty sites are 2.06 Å apart. Those two atoms are 3.06 Å apart.", "energy_eV": {"HSE06": 609.242}, "of_which_Kumagai_Oba_correction_eV": 4.85}, {"method": "HSE06", "charge": 4, "stable_for_fermi_levels_eV": [0.0, 1.18], "net_spin_μB": 0, "structure": "One In lies between the sites, with 4 O at 1.95 to 2.11 Å. One N lies between the sites, with 2 O at 1.24 to 1.25 Å. A 3-fold site of O is empty, 3.17 Å from the In and 1.98 Å from the N. A 6-fold site of Sn is empty, 1.60 Å from the In and 1.27 Å from the N. The two empty sites are 2.07 Å apart. Those two atoms are 2.87 Å apart.", "energy_eV": {"HSE06": 608.527}, "of_which_Kumagai_Oba_correction_eV": 2.266, "nearest_atoms": ["In -1.74 0.36 -0.36", "N 1.11 0.14 -0.52", "O 1.00 -0.37 -1.65", "O 1.27 1.37 -0.50", "O -1.49 -1.58 -0.35", "O -1.15 1.27 -2.07", "O -1.09 1.25 1.34", "O -3.40 1.67 -0.35", "Sn -0.31 0.36 2.95", "Sn 2.45 -2.37 1.23", "O 3.21 -1.30 -0.34", "O -3.84 -0.66 -1.86", "O -3.85 -0.66 1.15", "O 3.08 -1.20 2.77", "O -1.52 -1.28 2.76", "O 1.30 -3.02 2.79", "O 1.29 1.61 2.79", "O 1.32 -3.04 -0.34"], "next_state_found": {"method": "HSE06", "higher_by_eV": {"HSE06": 0.08}, "net_spin_μB": 0, "structure": "One O lies between the sites, with 1 N at 1.21 Å, 3 O at 2.11 to 2.69 Å and 1 Sn at 2.48 Å. One In lies between the sites, with 4 O at 1.95 to 2.13 Å. One N lies between the sites, with 2 O at 1.21 to 1.27 Å and 1 Sn at 2.38 Å. A 3-fold site of O is empty, 1.87 Å from the O, 3.12 Å from the In and 2.80 Å from the N. A 6-fold site of Sn is empty, 1.56 Å from the O, 1.53 Å from the In and 1.67 Å from the N. A 3-fold site of O is empty, 1.06 Å from the O, 3.25 Å from the In and 1.14 Å from the N."}}, {"method": "HSE06", "charge": 3, "stable_for_fermi_levels_eV": [1.18, 1.47], "net_spin_μB": 1, "structure": "One In lies between the sites, with 4 O at 1.96 to 2.23 Å and 1 N at 2.29 Å. One N lies between the sites, with 2 O at 1.33 to 1.35 Å and 1 In at 2.29 Å. A 3-fold site of O is empty, 2.90 Å from the In and 2.05 Å from the N. A 6-fold site of Sn is empty, 1.24 Å from the In and 1.06 Å from the N. The two empty sites are 2.07 Å apart. Those two atoms are 2.29 Å apart. Its largest moments, in μB, are 0.59 on N and 0.21 on O.", "energy_eV": {"HSE06": 609.703}, "of_which_Kumagai_Oba_correction_eV": 1.278, "nearest_atoms": ["In -1.41 0.39 -0.32", "N 0.85 0.15 -0.59", "O 1.33 1.39 -0.51", "O 1.01 -0.41 -1.81", "O -1.62 -1.56 -0.33", "O -1.11 1.26 1.46", "O -1.19 1.26 -2.12", "O -3.32 1.54 -0.32", "Sn -0.33 0.32 3.02", "Sn 2.39 -2.38 1.25", "O 3.15 -1.30 -0.30", "O 3.04 -1.23 2.80", "O -1.56 -1.30 2.79", "O 1.26 -3.03 -0.31", "O 1.27 1.56 2.82", "O 1.26 -3.05 2.81"], "next_state_found": {"method": "HSE06", "higher_by_eV": {"HSE06": 0.37}, "net_spin_μB": 1, "structure": "One In lies between the sites, with 5 O at 1.97 to 2.37 Å. One N lies between the sites, with 2 O at 1.30 to 1.36 Å and 1 Sn at 2.24 Å. A 3-fold site of O is empty, 2.77 Å from the In and 2.90 Å from the N. A 6-fold site of Sn is empty, 1.05 Å from the In and 1.86 Å from the N. The two empty sites are 2.07 Å apart. Those two atoms are 2.75 Å apart. Of the host's other atoms, these have drawn apart: O–Sn from 2.07 to 3.06 Å. Its largest moments, in μB, are 0.62 on N and 0.22 on O."}}, {"method": "HSE06", "charge": 2, "stable_for_fermi_levels_eV": null, "net_spin_μB": 2, "structure": "One In lies 0.52 Å from a 6-fold site of Sn, with 5 O at 1.98 to 2.54 Å and 1 N at 2.28 Å. One N lies between the sites, with 1 O at 1.26 Å, 1 In at 2.28 Å and 1 Sn at 2.45 Å. A 3-fold site of O is empty, 2.42 Å from the In and 1.34 Å from the N. Those two atoms are 2.28 Å apart. Its largest moments, in μB, are 1.28 on N and 0.44 on O.", "energy_eV": {"HSE06": 611.529}, "of_which_Kumagai_Oba_correction_eV": 0.59}, {"method": "HSE06", "charge": 1, "stable_for_fermi_levels_eV": null, "net_spin_μB": 1, "structure": "One O lies between the sites, with 1 N at 1.34 Å, 1 In at 2.18 Å, 2 Sn at 2.31 to 2.93 Å and 5 O at 2.55 to 2.86 Å. One In lies 0.37 Å from a 6-fold site of Sn, with 5 O at 2.01 to 2.18 Å and 1 N at 2.48 Å. One N lies 0.49 Å from a 3-fold site of O, with 1 O at 1.34 Å, 2 Sn at 2.17 to 2.18 Å and 1 In at 2.48 Å. A 3-fold site of O is empty, 1.33 Å from the O, 2.32 Å from the In and 2.64 Å from the N. Its largest moments, in μB, are 0.69 on N and 0.24 on O.", "energy_eV": {"HSE06": 612.787}, "of_which_Kumagai_Oba_correction_eV": 0.157}, {"method": "HSE06", "charge": 0, "stable_for_fermi_levels_eV": null, "net_spin_μB": 2, "structure": "One In lies on a 6-fold site of Sn, with 5 O at 2.06 to 2.15 Å and 1 N at 2.46 Å. One N lies on a 3-fold site of O, with 2 Sn at 2.13 to 2.15 Å, 1 In at 2.46 Å and 2 O at 2.72 Å. Those two atoms are 2.46 Å apart. Its largest moments, in μB, are 1.71 on N.", "energy_eV": {"HSE06": 614.323}, "of_which_Kumagai_Oba_correction_eV": 0}, {"method": "HSE06", "charge": -1, "stable_for_fermi_levels_eV": [1.47, 2.84], "net_spin_μB": 1, "structure": "One In lies on a 6-fold site of Sn, with 5 O at 2.09 to 2.16 Å and 1 N at 2.15 Å. One N lies on a 3-fold site of O, with 2 Sn at 2.08 Å, 1 In at 2.15 Å and 1 O at 2.65 Å. Those two atoms are 2.15 Å apart. Its largest moments, in μB, are 0.94 on N.", "energy_eV": {"HSE06": 615.58}, "of_which_Kumagai_Oba_correction_eV": 0.169, "nearest_atoms": ["In -0.76 -0.76 0.00", "N 0.76 0.76 0.00", "Sn 1.69 1.69 1.61", "Sn 1.69 1.69 -1.61", "O -2.24 -2.24 0.00", "O -1.68 0.22 1.69", "O -1.68 0.22 -1.69", "O 0.22 -1.68 -1.69", "O 0.22 -1.68 1.69", "O 2.63 2.63 0.00"]}, {"method": "HSE06", "charge": -2, "stable_for_fermi_levels_eV": null, "net_spin_μB": 0, "structure": "One In lies on a 6-fold site of Sn, with 1 N at 2.05 Å and 5 O at 2.16 to 2.18 Å. One N lies on a 3-fold site of O, with 2 Sn at 1.98 Å and 1 In at 2.05 Å. Those two atoms are 2.05 Å apart.", "energy_eV": {"HSE06": 618.727}, "of_which_Kumagai_Oba_correction_eV": 0.662}], "search": {"charges_tried": [-4, -3, -2, -1, 0, 1, 2, 3, 4, 5, 6], "r2SCAN_relaxations_in_the_small_cell": 593, "r2SCAN_relaxations_in_the_main_cell": 59, "HSE06_relaxations": 36}, "host_crystal": {"lattice": "relaxed in r²SCAN", "primitive_cell_Å": ["0.0000 0.0000 3.2003", "4.7600 0.0000 0.0000", "0.0000 4.7600 0.0000"], "atoms_Å": ["Sn 0.0000 0.0000 0.0000", "Sn 2.3800 2.3800 1.6002", "O 1.4560 1.4560 0.0000", "O 3.3040 3.3040 0.0000", "O 0.9240 3.8361 1.6002", "O 3.8361 0.9240 1.6002"], "static_permittivity_in_r2SCAN_xx_yy_zz": [11.9, 11.9, 9.6], "supercells": {"small": {"atoms": 72, "nearest_image_Å": 9.6}, "main": {"atoms": 120, "nearest_image_Å": 12.4, "matrix": [[-2, 2, -1], [2, -1, -2], [-2, -2, 1]], "k_point": [0.188, -0.23, 0.25]}, "large": {"atoms": 288, "nearest_image_Å": 16.5}}}, "notes_on_the_results": {"notes_with_values_in_HSE06_unless_they_name_another_method": ["In_Sn–N_O(+4) fits a point charge poorly, so its correction may be off by 0.2 eV, by a rough estimate.", "N_O(+5) is metastable: in r²SCAN the same atoms are 0.75 eV lower as another defect, which isn't counted and wasn't itself searched. There: One Sn lies between the sites, with 4 O at 1.92 to 2.03 Å and 1 N at 2.33 Å. One N lies 0.76 Å from a 6-fold site of Sn, with 2 O at 1.25 Å and 1 Sn at 2.33 Å. A 3-fold site of O is empty, 3.31 Å from the Sn and 2.03 Å from the N. Those two atoms are 2.33 Å apart.", "N_O(+5) has a charge correction of 3.8 eV, so its energy is less sure.", "N_O(+5) fits a point charge poorly, so its correction may be off by 0.2 eV, by a rough estimate.", "N_O(+4) fits a point charge poorly, so its correction may be off by 0.2 eV, by a rough estimate.", "N_O(+4) has a state in which atoms of the host have joined or left their sites, which isn't counted, whether the host or a guest holds the further holes. It would lie under the less positive charges for a Fermi level below 0.94 eV. The state that is given lies 0.65 eV above it.", "N_O(+5) has a state in which atoms of the host have joined or left their sites, which isn't counted, whether the host or a guest holds the further holes. It would lie under the less positive charges for a Fermi level below 0.92 eV. The state that is given lies 1.19 eV above it."]}, "run_times": ["search of many r²SCAN relaxations, four at a time, in the small cell, 13 runs (72 atoms): 416 to 1,889 s each on 16 vCPUs (AMD EPYC).", "r²SCAN relaxation, in the main cell, 67 runs: 32 to 224 s each on 8 vCPUs (AMD EPYC, Intel Xeon).", "HSE06 band edges, in the primitive cell (6 atoms): 9 s on 32 vCPUs (AMD EPYC).", "r²SCAN band edges, in the primitive cell, 2 runs (6 atoms): 8 s each on 32 vCPUs (AMD EPYC).", "HSE06 relaxation, in the main cell, 37 runs: 6 to 18 s each on one H100.", "r²SCAN relaxation, in the large cell, 5 runs: 4 to 10 s each on one H100.", "PBE0 relaxation, in the main cell, 5 runs: 5 to 7 s each on one H100.", "PBE0 band edges, in the primitive cell (6 atoms): 8 s on 32 vCPUs (AMD EPYC)."]}